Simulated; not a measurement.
{"formula": "MgNb3S6", "space_group": "P6_322", "property": "optical response and colour of a metal", "method": {"name": "r²SCAN", "program": "dft", "known_error": "In our tests on 21 metals, its reflectance near 633 nm missed the measured one by 4 percentage points in the median, but by 19 to 28 in copper, TiN and AuAl₂, and in an earlier test by 38 in VN."}, "notes": ["The spectrum is that of independent particles, without local fields or spin–orbit coupling. The free electrons' damping isn't calculated, but taken as 0.1 eV. The transitions between bands are smeared by 0.1 eV, and their lifetimes, which would smooth peaks and dips, are left out.", "A reflectance is a flat surface's at normal incidence, and the colour is that of its mirror reflection in daylight. They and ε are means over polarisations. The film is free-standing and has that mean ε, and the sunlight is AM1.5G. The sphere is far smaller than the wavelength, and a value for a range is a mean over photon energy.", "The lowest plasmon is taken as the first energy at which ε₁ rises through zero with an ε₂ under 2, or under 5 if that zero is sharp. The strongest peak of energy loss can lie far higher."], "structure": {"cell": {"a": 5.822, "c": 12.894}, "sites": [["Mg", "2c", "1/3", "2/3", 0.25], ["Nb", "2a", 0, 0, 0], ["Nb", "4f", "1/3", "2/3", 0.502], ["S", "12i", -0.0001, 0.3322, 0.3793]], "relaxed_in": "r²SCAN", "starting_structure": "a guess, made by putting other elements into another crystal's structure, and relaxing or resizing it with learned potentials"}, "values": {"unscreened_plasma_energy_of_free_electrons_eV": 2.41, "least_unscreened_plasma_energy_over_polarisations_eV": 1.49, "polarisation_of_plasmon_and_onset": "across c", "lowest_plasmon_eV": 0.82, "interband_onset_eV": null, "width_of_clear_window_above_plasmon_eV": 1.04, "reflectance_percent": {"450 nm": 38, "550 nm": 36, "633 nm": 33, "650 nm": 32}, "permittivity_at_633_nm": {"ε1": 15, "ε2": 2.3}, "interband_ε2": {"0.5 eV": 0.46, "0.75 eV": 0.03, "1 eV": 0.0, "1.25 eV": 0.13, "1.5 eV": 0.65, "2 eV": 3.1, "3 eV": 10, "5 eV": 11}, "colour_CIELAB": {"L*": 66, "a*": -2, "b*": -4, "C*": 4}, "sunlight_absorbed_by_an_opaque_piece_percent": 69, "daylight_through_a_10_nm_film_percent": 43, "width_of_hyperbolic_range_eV": 0.16, "absorption_of_a_small_sphere_in_water_um2_per_um3": {"400 to 700 nm": 5.6, "700 to 1350 nm": 0.79}, "mean_interband_ε2_from_800_to_2500_nm": 0.18}, "ground_state": {"method": "r²SCAN", "program": "dft", "energy_above_hull_meV_per_atom": 0, "magnetic_order": "none"}, "notes_on_the_results": {"notes": ["The free electrons' plasma energy is 2.41 eV (2.8 across c and 1.5 along c). The plasmon is given for light polarised across c, where the crystal conducts best. With the transitions between bands, the lowest plasmon lies at 0.82 eV, where that polarisation's ε₁ rises through zero and ε₂, with the free electrons' part, is 1.4. By axis, the lowest plasmons are: 0.82 eV across c and 0.56 eV along c.", "Up to 8 eV, the mean ε₂ of the transitions between bands has local peaks of 12 at 2.6 eV, 12 at 4.8 eV and 11 at 5.8 eV. For light polarised across c, the ε₂ of the transitions between bands is already over 1 at 0.3 eV, the lowest energy that is looked at, so no onset is given. But it falls under 1 higher up. Counting only energies below 5 eV, it stays there longest from 0.46 eV, and that stretch ends at 1.86 eV. It stays under 1 from the plasmon up to 1.86 eV, which is a clear window of 1.04 eV.", "At 633 nm, by axis, ε is 18 + 3.0i across c and 8.0 + 0.88i along c. Depending on the polarisation, it reflects 38% across c and 23% along c, a contrast of 16 points by the unrounded values.", "Between 0.5 and 5 eV, a small sphere of it in water absorbs with its most prominent peak at 3.62 eV, where its cross-section for each volume is 35 μm² per μm³ and ε is 0.01 + 5.8i for the polarisation that absorbs most. The sphere's plasmon needs ε₁ near −3.5 and a small ε₂.", "From 0.60 eV to 0.76 eV the crystal is hyperbolic: ε₁ is negative for one polarisation and positive for another, and in both larger in size than ε₂. The loss matters least at 0.65 eV, where ε is −7.2 + 2.9i across c and 2.2 + 0.81i along c. Its lower end is set by the positive ε₁, and just beyond it ε is 0.94 + 1.1i along c. Its upper end is set by the negative ε₁, and just beyond it ε is −1.6 + 1.7i across c."]}, "run_times": {"this_property": ["r²SCAN single point with independent-particle optics (20 atoms, 256 k-points, 226 bands, k·p interpolation between the k-points): 6.4 min on 4 vCPUs (AMD EPYC)."]}}